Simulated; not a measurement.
{"defect": "a vacancy of O", "place": "0.0 Å into the amorphous SiO₂ from interface 1, relaxed Si₀.₂₅Ge₀.₇₅(001) under SiO₂", "stack": "SiO₂ on relaxed Si₀.₂₅Ge₀.₇₅(001)", "series": ["the O vacancy in a stack of SiO₂ on relaxed Si₀.₂₅Ge₀.₇₅(001), by its depth at interface 1, relaxed Si₀.₂₅Ge₀.₇₅(001) under SiO₂", "the vacancy at site 143 in a stack of SiO₂ on relaxed Si₀.₅Ge₀.₅(001), and in stacks of the same bonding, by the channel's share of Ge"], "model": "The clean cell has 212 atoms and is 11.2 × 11.2 Å in the plane. It repeats 18 Å of Si₀.₂₅Ge₀.₇₅ and 12 Å of amorphous SiO₂, with no vacuum. In the plane the Si₀.₂₅Ge₀.₇₅ has r²SCAN's lattice constant (a = 5.611 Å). The alloy is ordered, but its atoms that bond to the film's anions are all Si, and those that bear H are Ge. Its band edges are those of a 16-atom cell of another order, which in r²SCAN lay within 0.06 eV (about 10% of the gap) of the mean of six random 64-atom ones. The film is one small, fully bonded network of about 2.2 g/cm³, which stands in for the glass. The channel's atoms with one, two and three bonds to O number 5, 2 and 1 at interface 1, and 4, 3 and 2 at interface 2. The cell has the bonds of a model of SiO₂ on relaxed Si₀.₅Ge₀.₅(001). That is one of 48 networks that were annealed by switching bonds under a model of springs, with four H atoms on chosen sorts of site. The learned potential PET-MAD relaxed the lowest, and r²SCAN chose among eight for a low energy, a clean gap, a small field in the channel and a usual density. The cell was aged until 47 anneals and pushes with PET-MAD proposed nothing that r²SCAN put 0.01 eV lower. r²SCAN then relaxed its atoms and its period. A real interface has many local structures, and this is only one. The alloy's order has two planes of pure Ge and two of half Ge in turn, which a trend with depth will follow.", "method": "Plane-wave PAW DFT in our DFT code, with waves that fade out about a cutoff of 510 eV and end at 561, the one k-point (¼, ¼, ¼) and 0.01 eV of Gaussian smearing. The meta-GGA r²SCAN and the screened hybrid HSE06 each relaxed all the atoms, at a fixed lattice. The learned potential PET-MAD, which knows no charge, relaxed 48 starts near this site and proposed 14 forms. Rough neutral single points, and then the relaxed states' orbitals, suggested which charges could be stable with the Fermi level between about -1.6 and 2.5 eV on HSE06's scale below. No charge past ±4 was tried, nor past ±2 in a cell that differs from the clean one only by an O atom or an added H. r²SCAN relaxed the likeliest forms, and some that were built by rule, with the charge +2, +1, 0, −1 or −2. In each charge that it held, it also relaxed any new form among the lowest two that another learned potential found from those forms and 32 or more distortions. That search had two rounds, whose starts and forms are counted together, repeats included. The second had more and other distortions, and handed up to twice as many forms to r²SCAN. HSE06 relaxed the lowest of them and further starts, with the charge 0, −1 or −2. Each charge's lowest state was then solved again, in every functional, with a free spin and a search for lower electronic states. A charge counts only if it stays at the defect. Its periodic images are removed by this study's own solution of Komsa and Pasquarello's model, with a Gaussian charge and a fitted dipole between layers of calculated permittivity, lined up at the far atoms. As a check, HSE06 relaxed each state again in a cell of twice the area, without that search. A layer's band edges are calculated apart, in the same functional on a k-mesh, and lined up by the potential at its inner atoms. They are the bulk material's, and lack a thin layer's confinement, though a monolayer's are those of the lone sheet. A crystal's have r²SCAN's shift from spin–orbit coupling, which nothing else has, and a glass's lie in the tails of its bands. No energy has vibrations or temperature.", "known_errors": "Against 10 measured levels of dangling bonds at Si and SiC under SiO₂, HSE06 was 0.58 eV off on average (28% of the gap). That failed our check, as it did no better between like cases than predicting no change. On Si its +1/0 levels were on average 0.31 eV too low (28%), and its 0/−1 levels 0.13 eV too high (12%). On SiC those of a C adatom over a second-layer C, which may not be the measured centre, were 2.01 eV too high (62%). Against 46 measured levels of main-group defects in bulk crystals, placed in the middle of such stacks' channels, HSE06 gave a value for 43, and was 0.13 eV off on average (7% of the gap). That missed our marks, but beat predicting no change between like cases. Against 24 measured levels of transition metals placed likewise, HSE06 was 0.18 eV off on average (13% of the gap). That passed our check. Against 9 measured levels in insulators, which are less surely assigned, HSE06 gave a value for 7, and was 0.54 eV off on average (8% of the insulator's calculated gap), mostly too low. That missed our marks, but beat predicting no change between like cases. Against 36 measured valence offsets at insulators, HSE06 was 0.73 eV off on average (36% of their size), mostly too low. That missed our marks, but beat predicting no change between like cases. HSE06's isotropic hyperfine couplings were a median of 22% from 9 measured ones. That missed our marks, but beat predicting no change between like cases. This stack's HSE06 barrier for electrons from Si₀.₂₅Ge₀.₇₅ into amorphous SiO₂, as a mean over its interfaces, is 0.81 eV (26%) under one laboratory's measurement. A 4×4 k-mesh moved r²SCAN's formation energies of seven defects by up to 0.03 eV (about 1%) in a stack on Si that is 12 Å wide, and a Si vacancy's by 0.18 eV (about 5%) in one of 11 Å. The search for forms had one round unless the method says two, and it can miss a lower one, above all in a glass. After one round, a harder search put some charge over 0.1 eV lower in r²SCAN in 18 of 70 random defects, by 0.55 eV on average (19% of those formation energies) and up to 1.3. After two, a third round did so in 8 of 50 others, by 0.47 eV on average (23% of those formation energies) and up to 1.0. A state with fewer than two unpaired electrons had our DFT code's light search for lower electronic states, and its standard one lowered none of 180 such states. In 139 defects, VASP's r²SCAN levels on the same structures differed by 0.02 eV on average (0.8% of the first layer's HSE06 gap).", "notes": ["The defect may have further levels in its own layer's wider gap, since a charge whose orbital lies in the bands of Si₀.₂₅Ge₀.₇₅ can't be kept on it here.", "At a level outside the gap of Si₀.₂₅Ge₀.₇₅, one of the two charges would in time give its carrier to those bands. It stays at the defect here, since this thin cell's gap is wider or its own atoms hold it."], "conventions": "Edges, levels and orbitals count from each functional's own valence edge of Si₀.₂₅Ge₀.₇₅, where that layer comes nearest to the defect. A formation energy has the Fermi level there, and exchanges atoms with O₂ molecules. Atoms keep their numbers in the clean stack. The near atoms' places count from the defect's centre, with z across the layers. Each is at its periodic image nearest that, so a bond may cross the cell's edge. An IAO charge is an atom's charge in our DFT code's intrinsic atomic orbitals. A distortion includes any shift of whole layers against each other, which so small a cell can exaggerate.", "the_site_in_the_clean_stack_in_HSE06": {"atoms": [{"atom": "O143", "bonds_angstrom": ["Si 1.612", "Si 1.619"], "bond_angles_degrees": [160.2], "iao_charge": -0.92}], "distances_between_its_neighbours_angstrom": [3.18]}, "band_edges_eV": {"HSE06": {"Si₀.₂₅Ge₀.₇₅": {"valence": 0.0, "conduction": 0.83}, "amorphous SiO₂": {"valence": -4.35, "conduction": 3.12}}, "HISS": {"Si₀.₂₅Ge₀.₇₅": {"valence": 0.0, "conduction": 1.11}, "amorphous SiO₂": {"valence": -4.92, "conduction": 3.62}}, "TASK": {"Si₀.₂₅Ge₀.₇₅": {"valence": 0.0, "conduction": 0.82}, "amorphous SiO₂": {"valence": -4.1, "conduction": 4.4}}, "r²SCAN": {"Si₀.₂₅Ge₀.₇₅": {"valence": 0.0, "conduction": 0.48}, "amorphous SiO₂": {"valence": -3.72, "conduction": 2.64}}, "G₀W₀ from HSE06, in the bulk crystal, on HSE06's scale, with no like correction to the defect's levels": {"known_error": "G₀W₀'s edges aren't shown to be better than the hybrids'. It has no vertex terms or vibrations, its gap of Si is 1.41 eV, or 26% over the 1.12 measured at room temperature, and a start from r²SCAN made seven crystals' gaps 6 to 15% narrower.", "Si₀.₂₅Ge₀.₇₅": {"valence": -0.53, "conduction": 0.48}}}, "lowest held charges as the Fermi level rises through the gap of Si₀.₂₅Ge₀.₇₅": {"HSE06": ["0"], "HISS": ["0"], "TASK": ["0"], "r²SCAN": ["0"]}, "charge_transition_levels": [{"charges": "0/−1", "eV": {"HSE06": 3.31, "HISS": 3.69, "TASK": 3.52, "r²SCAN": 3.03}, "against Si₀.₂₅Ge₀.₇₅": {"over the conduction edge": ["HSE06", "HISS", "TASK", "r²SCAN"]}, "in_HSE06": {"both_charges_can_be_the_lowest": false, "mass_weighted_distortion_angstrom_root_u": 8.8, "note": "The two charges differ in their bonds, so the distortion and any relaxation energy include that rebonding, which may have a barrier.", "from the edges of Si₀.₂₅Ge₀.₇₅, eV": {"over_valence": 3.31, "under_conduction": -2.48}, "from the edges of amorphous SiO₂, eV": {"over_valence": 7.66, "under_conduction": -0.19}, "at the fixed atoms of charge −1": {"vertical_level_eV": 0.14, "relaxation_energy_eV": 3.17}, "eV in a cell of twice the area": 3.37}}, {"charges": "0/−2", "eV": {"HSE06": 2.2, "HISS": 2.57, "TASK": 2.35, "r²SCAN": 1.94}, "against Si₀.₂₅Ge₀.₇₅": {"over the conduction edge": ["HSE06", "HISS", "TASK", "r²SCAN"]}, "in_HSE06": {"both_charges_can_be_the_lowest": true, "mass_weighted_distortion_angstrom_root_u": 9.2, "note": "The two charges differ in their bonds, so the distortion and any relaxation energy include that rebonding, which may have a barrier.", "from the edges of Si₀.₂₅Ge₀.₇₅, eV": {"over_valence": 2.2, "under_conduction": -1.37}, "from the edges of amorphous SiO₂, eV": {"over_valence": 6.55, "under_conduction": 0.92}, "eV in a cell of twice the area": 2.26}}, {"charges": "−1/−2", "eV": {"HSE06": 1.09, "HISS": 1.46, "TASK": 1.18, "r²SCAN": 0.86}, "against Si₀.₂₅Ge₀.₇₅": {"over the conduction edge": ["HSE06", "HISS", "TASK", "r²SCAN"]}, "in_HSE06": {"both_charges_can_be_the_lowest": false, "mass_weighted_distortion_angstrom_root_u": 2.7, "from the edges of Si₀.₂₅Ge₀.₇₅, eV": {"over_valence": 1.09, "under_conduction": -0.26}, "from the edges of amorphous SiO₂, eV": {"over_valence": 5.45, "under_conduction": 2.03}, "at the fixed atoms of charge −2": {"vertical_level_eV": 0.62, "relaxation_energy_eV": 0.47}, "eV in a cell of twice the area": 1.14}}], "U = E(q+1) + E(q−1) − 2E(q), in eV, by q": {"−1": {"HSE06": -2.22, "HISS": -2.23, "TASK": -2.34, "r²SCAN": -2.17}}, "charge_states": [{"charge": "0", "formation_energy_eV": {"HSE06": 4.58, "HISS": 4.94, "r²SCAN": 4.75}, "in_HSE06": {"net_spin_moment_mu_B": 0, "atoms": [{"atom": "Si105", "bonds_angstrom": {"O150": 1.641, "O209": 1.644, "Ge102": 2.418, "Si103": 2.432}, "bond_angles_degrees": [104.5, 105.2, 105.9, 108.1, 115.4, 116.9], "iao_charge": 1.05, "iao_charge_in_the_clean_stack": 1.49}, {"atom": "Si103", "bonds_angstrom": {"O201": 1.668, "Si96": 2.395, "Si105": 2.432, "Ge95": 2.502}, "bond_angles_degrees": [103.2, 104.1, 110.2, 110.6, 113.0, 115.4], "iao_charge": 0.52, "iao_charge_in_the_clean_stack": 1.08}], "distances_across_the_defect_angstrom": {"Si105–Si103": 2.43}, "new_bonds_angstrom": {"Si103–Si105": 2.43}, "largest_move_of_a_host_atom_angstrom": {"within 5 Å": 0.45, "beyond": 0.16}, "included_correction_for_periodic_images_eV": 0.0, "near_atoms_angstrom": {"Si105": [0.93, -0.5, 0.59], "Si103": [-0.45, 0.94, -0.8], "O150": [0.19, -1.25, 1.85], "O201": [-1.15, 2.14, 0.13], "O209": [2.13, 0.42, 1.24], "Ge102": [2.04, -1.97, -0.98], "Ge95": [-2.05, -0.42, -2.17], "O186": [-0.56, 1.72, 2.65], "Si96": [0.81, 2.17, -2.42], "Si119": [-1.1, -1.95, 2.52], "Si123": [-1.04, 2.85, 1.57], "O193": [-2.28, -0.85, 2.61], "O179": [-1.58, -3.14, 1.57], "Si113": [3.72, 0.43, 1.52], "Si98": [-3.48, -1.99, -1.0], "Si94": [0.69, -3.3, -2.44], "H106": [2.95, -2.97, -0.25]}}, "change of HSE06's formation energy in a cell of twice the area, eV": 0.0, "higher_forms_without_the_electronic_search": {"r²SCAN": [{"eV_higher": 2.21, "net_spin_moment_mu_B": 0, "new_bonds_angstrom": {"Si105–O201": 1.76}}]}}, {"charge": "−1", "formation_energy_eV": {"HSE06": 7.89, "HISS": 8.63, "r²SCAN": 7.78}, "in_HSE06": {"net_spin_moment_mu_B": 1, "atoms": [{"atom": "Si105", "bonds_angstrom": {"O209": 1.644, "O150": 1.652, "Ge102": 2.468}, "bond_angles_degrees": [104.8, 105.1, 118.2], "iao_charge": 0.99, "iao_charge_in_the_clean_stack": 1.49}, {"atom": "Si103", "bonds_angstrom": {"O201": 1.67, "Si96": 2.412, "Ge95": 2.511}, "bond_angles_degrees": [100.3, 105.1, 120.8], "iao_charge": 0.38, "iao_charge_in_the_clean_stack": 1.08}], "distances_across_the_defect_angstrom": {"Si105–Si103": 3.99}, "largest_move_of_a_host_atom_angstrom": {"within 5 Å": 1.09, "beyond": 0.26}, "hirshfeld_spins": {"Si105": 0.54, "Ge102": 0.14}, "hyperfine_couplings_MHz": [{"atom": "Si105", "isotope": "Si-29", "isotropic": -731.5, "principal_values": [-849.6, -675.8, -669.2]}, {"atom": "Ge102", "isotope": "Ge-73", "isotropic": -91.2, "principal_values": [-105.8, -84.6, -83.1]}, {"atom": "H106", "isotope": "H-1", "isotropic": 57.5, "principal_values": [54.9, 57.9, 59.7]}, {"atom": "O209", "isotope": "O-17", "isotropic": -46.0, "principal_values": [-57.7, -40.7, -39.7]}], "localised_orbitals": [{"eV": -0.42, "spin": "up", "filling": 1.0, "share_on_the_near_atoms": 0.44, "largest_shares": {"Si105": 0.21, "Ge102": 0.08}}, {"eV": 0.15, "spin": "down", "filling": 1.0, "share_on_the_near_atoms": 0.53, "largest_shares": {"Si103": 0.3, "Ge95": 0.07, "Si96": 0.07, "Ge85": 0.05}}, {"eV": 0.17, "spin": "up", "filling": 1.0, "share_on_the_near_atoms": 0.55, "largest_shares": {"Si103": 0.3, "Ge95": 0.07, "Si96": 0.07, "Ge85": 0.05}}], "included_correction_for_periodic_images_eV": 0.0, "near_atoms_angstrom": {"Si105": [0.98, -0.63, 0.73], "O201": [-1.0, 2.07, 0.32], "O150": [0.35, -1.4, 2.06], "O209": [2.17, 0.34, 1.33], "Si103": [-1.38, 1.87, -1.29], "Ge95": [-2.03, -0.39, -2.19], "Ge102": [2.08, -2.0, -1.0], "O186": [-0.47, 1.8, 2.81], "Si96": [0.69, 2.22, -2.47], "Si119": [-1.05, -2.0, 2.57], "Si123": [-0.97, 2.87, 1.7], "O193": [-2.17, -0.83, 2.67], "O179": [-1.57, -3.09, 1.53], "Si113": [3.77, 0.41, 1.53], "Si98": [-3.47, -1.99, -1.06], "Si94": [0.68, -3.3, -2.47], "H106": [3.05, -3.02, -0.36]}}, "change of HSE06's formation energy in a cell of twice the area, eV": 0.05}, {"charge": "−2", "formation_energy_eV": {"HSE06": 8.98, "HISS": 10.08, "r²SCAN": 8.63}, "in_HSE06": {"net_spin_moment_mu_B": 0, "atoms": [{"atom": "Si105", "bonds_angstrom": {"O209": 1.695, "O150": 1.715, "Ge102": 2.593}, "bond_angles_degrees": [97.3, 98.2, 108.1], "iao_charge": 0.68, "iao_charge_in_the_clean_stack": 1.49}, {"atom": "Si103", "bonds_angstrom": {"O201": 1.663, "Si96": 2.404, "Ge95": 2.504}, "bond_angles_degrees": [99.6, 105.7, 125.1], "iao_charge": 0.4, "iao_charge_in_the_clean_stack": 1.08}], "distances_across_the_defect_angstrom": {"Si105–Si103": 3.81}, "largest_move_of_a_host_atom_angstrom": {"within 5 Å": 1.1, "beyond": 0.24}, "localised_orbitals": [{"eV": 0.36, "spin": "both", "filling": 1.0, "share_on_the_near_atoms": 0.6, "largest_shares": {"Si103": 0.16, "Si105": 0.16, "Ge102": 0.09, "Ge95": 0.04}}, {"eV": 0.73, "spin": "both", "filling": 1.0, "share_on_the_near_atoms": 0.69, "largest_shares": {"Si105": 0.22, "Si103": 0.15, "Ge102": 0.09, "Ge95": 0.05}}], "included_correction_for_periodic_images_eV": 0.12, "near_atoms_angstrom": {"Si105": [0.82, -0.51, 0.7], "O201": [-1.07, 2.22, 0.3], "O150": [0.38, -1.38, 2.1], "O209": [2.15, 0.33, 1.34], "Si103": [-1.39, 1.88, -1.3], "Ge95": [-2.02, -0.38, -2.18], "Ge102": [2.15, -2.1, -0.86], "Si96": [0.68, 2.21, -2.47], "O186": [-0.51, 1.84, 2.8], "Si119": [-1.03, -1.98, 2.56], "O193": [-2.17, -0.82, 2.68], "Si123": [-0.99, 2.94, 1.7], "O179": [-1.56, -3.07, 1.53], "Si113": [3.73, 0.37, 1.51], "Si98": [-3.46, -1.99, -1.06], "Si94": [0.75, -3.27, -2.45], "H106": [3.28, -3.19, -0.7]}}, "change of HSE06's formation energy in a cell of twice the area, eV": 0.1}], "to_add_to_HSE06's_formation_energies_eV": {"with O from amorphous SiO₂ that is in equilibrium with the element Si": -4.29}, "charges_tried_and_not_held": {"r²SCAN": {"+2": "a hole lay in the stack's own filled states, wholly or in part", "+1": "a hole lay in the stack's own filled states, wholly or in part"}}, "agreement_of_the_functionals": {"formation_energies_of_one_sign": "3 of 3"}, "run_times": ["r²SCAN relaxation in our DFT code, 17 runs (211 to 212 atoms): 55 to 1,708 s each on 16 vCPUs (AMD EPYC, AMD EPYC 9755, Intel Xeon).", "search of the defect's forms with the learned potential PET-MAD, 2 runs (211 atoms): 147 to 180 s each on 16 vCPUs (Intel Xeon).", "r²SCAN single point with a search for lower states in our DFT code, 4 runs (211 to 212 atoms): 140 to 353 s each on 16 vCPUs (AMD EPYC, Intel Xeon).", "r²SCAN rough single points on the proposed forms in our DFT code, 2 runs (211 atoms): 94 to 122 s each on 16 vCPUs (AMD EPYC, AMD EPYC 9R45).", "relaxations with a learned potential, and not DFT, 6 runs (211 atoms): 5 to 12 s each on one shared H100.", "HSE06 relaxation in our DFT code, 3 runs (211 to 212 atoms): 328 to 1,423 s each on 16 vCPUs (AMD EPYC, Intel Xeon, Intel Xeon 6975P-C).", "HSE06 single point with a search for lower states in our DFT code (212 atoms): 38 s on one H200.", "HSE06 relaxation in our DFT code (211 atoms): 834 s on 32 vCPUs (Intel Xeon).", "HSE06 single point with a search for lower states in our DFT code, 5 runs (211 atoms): 634 to 1,230 s each on 32 vCPUs (AMD EPYC, Intel Xeon).", "HISS single point with a search for lower states in our DFT code, 3 runs (211 atoms): 710 to 1,388 s each on 32 vCPUs (AMD EPYC, Intel Xeon).", "HISS single point with a search for lower states in our DFT code (212 atoms): 64 s on one H100.", "TASK single point with a search for lower states in our DFT code, 4 runs (211 to 212 atoms): 139 to 419 s each on 16 vCPUs (AMD EPYC, AMD EPYC 9755, Intel Xeon).", "HSE06 relaxation in our DFT code (424 atoms): 44 s on one H200.", "HSE06 relaxation in our DFT code, 3 runs (423 atoms): 38 to 107 s each on one H100."]}